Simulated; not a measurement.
{"formula": "SrSiF", "space_group": "R-3m", "property": "relaxed structure and formation energy", "method": {"name": "r²SCAN", "program": "dft", "known_error": "On oxides and halides in our tests, it missed measured formation enthalpies by 0.07 eV per atom and volumes by 1% on average. Its competing phases and elements may have used any of our builds. Put on one zero, their energies agreed within 0.13 meV per atom in nine of ten, but about one magnetic run in fifty ended in another state."}, "notes": ["A learned potential took the relaxation's first steps, and DFT finished it. No distortion of lower symmetry was looked for, except any that an order of spins or orbitals brings, so the crystal may be unstable against one.", "The hull is built from a list of measured and predicted phases of these elements, in the same method. Most of those were relaxed by a learned potential and then loosely by DFT, which in a few left the potential's cell as it was.", "The formation energy is relative to fcc Sr (ferromagnetic in r²SCAN, unlike the real metal; the moments lower that metal by about 8 meV per Sr atom), diamond Si and F₂ molecules.", "Our list of phases has no other structure of this formula, so none was compared.", "The gap in r²SCAN is typically 20 to 30% too narrow, by our tests."], "structure": {"cell": {"a": 3.979, "c": 27.157}, "sites": [["Sr", "6c", 0, 0, 0.2303], ["Si", "6c", 0, 0, 0.3509], ["F", "6c", 0, 0, 0.136]], "relaxed_in": "r²SCAN", "before_relaxation": {"source": "a calculated one from the Alexandria database", "space_group": "R-3m", "cell": {"a": 4.003, "c": 27.373}, "sites": [["Sr", "6c", 0, 0, 0.2312], ["Si", "6c", 0, 0, 0.3509], ["F", "6c", 0, 0, 0.1352]]}}, "values": {"formation_energy_eV_per_atom": -2.276, "energy_above_hull_meV_per_atom": 56, "cohesive_energy_eV_per_atom": 4.72, "band_gap_eV": 1.14, "gap_is_direct": false, "least_direct_gap_eV": 1.59, "density_g_per_cm3": 3.6, "volume_Å3_per_atom": 20.69, "magnetic_order": "none", "dimensions_of_bonding": 3, "is_polar": false, "nearest_neighbours_Å": {"Sr–F": 2.47, "Si–Si": 2.49}, "neighbours": {"Sr": "4 F (3 at 2.47 and 1 at 2.56 Å) and 4 Si at 3.27 Å", "Si": "3 Si at 2.49 Å and 4 Sr at 3.27 Å", "F": "4 Sr (3 at 2.47 and 1 at 2.56 Å) [FSr₄ tetrahedron]"}, "shortest_distances_of_other_pairs_Å": {"Sr–Sr": 3.98}, "lowest_mixture_of_other_formulas": [{"formula": "SrF2", "space_group": "Fm-3m", "share_of_atoms": 0.5, "formation_energy_eV_per_atom": -4.24, "structure_is_from": "the Materials Project"}, {"formula": "SrSi2", "space_group": "P4_132", "share_of_atoms": 0.5, "formation_energy_eV_per_atom": -0.424, "structure_is_from": "the Materials Project"}], "energy_above_that_mixture_meV_per_atom": 56}, "notes_on_the_results": {"notes": ["Through its 4 F, Sr shares edges with 3 Sr, and corners with 6 Sr (Sr–F–Sr 108°). That count leaves out Si.", "No moments survive from a start with parallel spins.", "The band gap is indirect, from a point near k = (0.1, 0.07, 1.48) to the zone-boundary point k = (0, 0.5, 1). The least direct gap lies at the zone-boundary point k = (0, 0, 1.5). Here k is in the reciprocal axes of the conventional cell."]}, "run_times": {"relaxation_and_ground_state": ["The learned potential PET-MAD, first guess at the structure, which DFT may not use (6 atoms): 10 s on 4 vCPUs (Intel Xeon).", "r²SCAN single point, 2 runs (6 atoms): 7 s (100 k-points, spin-polarised) and 7 s (392 k-points) on 4 vCPUs (AMD EPYC).", "r²SCAN relaxation (6 atoms, 100 k-points, 6 steps): 8 s on 4 vCPUs (AMD EPYC).", "r²SCAN single point with band energies, 3 runs (6 atoms, 100 k-points): from 5 s (bands at 19 k-points) to 10 s (bands at 61 k-points) on 4 vCPUs (AMD EPYC), summing to 22 s.", "Together these used 3.6 vCPU-minutes."]}}